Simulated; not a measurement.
{"title": "On bare monoclinic HfO₂(-111), one Hf atom takes 1 acac", "sort": "removal by an acid", "process": "A model of a step in thermal atomic layer etching. Materials and reagents are varied systematically, so this pair needn't be a known or workable etch.", "surface": "bare monoclinic HfO₂(-111). The reacting atom is one of the top Hf atoms, chosen for its low coordination. It starts with 6 O as neighbours.", "notation": "Each energy is that of its equation's right side less the left, so it's negative where energy is released. What isn't in square brackets is a gas. acac is acetylacetonate.", "series": [{"series": "On oxides, a metal atom takes 1 acac", "what_changes": "the surface", "here": "bare monoclinic HfO₂(-111)"}, {"series": "On bare monoclinic HfO₂(-111), one Hf atom takes 1 of an anionic ligand", "what_changes": "the ligand", "here": "acac"}, {"series": "On bare monoclinic HfO₂(-111), one Hf atom takes one acac after another", "what_changes": "their number", "here": 1}], "method": {"slab": "The slab was cut from the bulk crystal, with 3 trilayers, of which the lowest is held. Its back is bare and relaxed. For this record DFT relaxed all but the 36 held atoms of the slab's 108 (Hf₃₆O₇₂), in a periodic cell of 11.87 by 12.09 Å at 114° (1.31 nm²) that is 27.5 Å high.", "dft": "Plane-wave PAW DFT in our DFT code, with a cutoff of 570 eV (around which the plane waves fade out), the Γ point alone, Gaussian smearing of 0.02 eV and a dipole correction. Each gas is one molecule in a box, at the same cutoff. Structures were converged on r²SCAN+rVV10's own forces, to 0.03 eV/Å unless a doubt says otherwise, by our optimiser, in which a learned potential only chooses the next point. Each energy is then a single point with a search for lower electronic states, magnetic ones included. The values in HSE06-D3(BJ), rev-vdW-DF2, RPBE and ωB97M-V are such single points on r²SCAN+rVV10's structures, and not those methods' own minima or saddles. RPBE has no dispersion term, so can put a state that dispersion binds, as it does a large adsorbed molecule, far too high.", "search": "Each changed surface was searched with the potential PET-MAD-S 1.6, learned from r²SCAN without spin, with D3(BJ) added, in 432 relaxations from random starts, short hot dynamics, ligands placed anew, hops of anions and hops of protons. Only forms in which every ligand is whole and bonded to the reacting atom, and no other metal atom has moved by over 1.6 Å, were counted. Those counts include a deeper search, from new starts and with more moves of anions, for the surface with 1 acac on its Hf atom and 1 H on its O atoms. Molecules' shapes and spins were searched with the learned potential OrbMol-v2. DFT relaxed the lowest one or few of each, and its own lowest is given. A lower form may exist."}, "known_errors": ["This sort missed our check against whether acetylacetone etches oxide powders continuously, a little or not at all, which tests only an order. Over 9 cases, the energy of an atom's whole removal from one flat face in r²SCAN+rVV10 put 7 of 20 like pairs (35%) in the measured order, where the mark was 75% and chance gives 50%. So these energies alone don't tell which oxides an acid etches. No other acid was tested. Split afterwards, 4 of 6 pairs of one valence were right, but only 3 of the other 14. The likely reason is that these energies lack the entropy of the gas that is used up, and so favour a metal that takes more ligands.", "A search with twice the effort and another seed led DFT to a form of one of the changed surfaces over 0.1 eV lower in 11 of 46 repeated cases (by up to 1.33 eV). Those repeats were made without any deeper search. On halides, slabs with 1.5 to 2.1 times the atoms changed 12 cases' energies by 0.076 eV on average (2.1% of their mean size), and by at most 0.22. VASP, on the same structures and where it found the same total moments, changed 26 cases' energies by 0.035 eV on average (1.3% of their mean size), and by at most 0.18. A finer k-mesh changed 24 cases' energies by 0.007 eV on average (0.2% of their mean size), and by at most 0.08.", "With two or more ligands on the atom, one search alone can miss a far lower form. ", "Molecules and crystals passed our check of the changes between like cases, against measured or tabulated enthalpies, which include the vibrations that these energies lack. r²SCAN+rVV10's mean errors, with their shares of the enthalpies' mean size, were 0.17 eV (5%) for 19 sublimations of halides, 0.10 eV (9%) for 13 gaseous dimers and adducts, 0.31 eV (33%) for 9 gas reactions that each exchange two to four F for Cl (half of it from InF₃ alone) and 0.33 eV (35%) for 4 reactions that form gaseous acetylacetonates. In the first two groups its values mostly lie above the enthalpies. On r²SCAN+rVV10's structures the four shares were 4, 8, 50 and 52% in HSE06-D3(BJ); 11, 10, 39 and 46% in rev-vdW-DF2; 43, 42, 41 and 53% in RPBE; 4, 5, 35 and 24% in ωB97M-V.", "Energies are electronic ones, extrapolated to no smearing, with no zero-point, thermal or entropy terms and no spin–orbit coupling. They hold for this slab and coverage, and the slab's size wasn't varied for this case.", "These are differences between minima. No barrier was calculated, nor any decomposition of the ligands, and each gas is the one written molecule, though some would condense or form larger ones."], "values": [{"quantity": "energy to take up the last ligand from its acid", "definition": "[the starting surface] + Hacac → [the surface with 1 acac on its Hf atom and 1 H on its O atoms]", "eV": {"r²SCAN+rVV10": -2.87, "HSE06-D3(BJ)": -2.82, "rev-vdW-DF2": -2.39, "RPBE": -0.9, "ωB97M-V": -3.03}, "agreement": "The 4 methods with dispersion agree on the sign, and span 0.64 eV, or 22% of r²SCAN+rVV10's value. RPBE, without dispersion, has the same sign as r²SCAN+rVV10."}], "states": {"about": "All of these are r²SCAN+rVV10's, unless a key names another method. An atom's number is its place in the cell, and a bonded neighbour is any atom within about 1.3 times the sum of the covalent radii. A slab's gap and edges are those of the whole thin slab at its k-points, surface states and underside included, so they aren't the material's own. The dipole is the whole cell's, and is positive where its positive end is on top. Numbers differ from state to state. Positions are those of the reacting atom, its ligands and their bonded neighbours, or of the atoms around a vacancy, with the vacuum along +z.", "each": [{"state": "the starting surface", "formula": "Hf₃₆O₇₂", "bonded_neighbours_Å": {"Hf99": "O106 1.97, O75 1.99, O96 2.11, O78 2.24, O102 2.26, O105 2.26"}, "bonds_that_tie_it_to_the_surface_Å": {"Hf99": [1.97, 1.99, 2.11, 2.24, 2.26, 2.26]}, "bader_charges_e": {"Hf99": 2.69}, "gap_eV": {"r²SCAN+rVV10": 4.56, "HSE06-D3(BJ)": 5.67}, "band_edges_from_the_vacuum_eV": {"r²SCAN+rVV10": {"highest_filled": -6.86, "lowest_empty": -2.3}, "HSE06-D3(BJ)": {"highest_filled": -7.54, "lowest_empty": -1.87}}, "dipole_e_Å": 0.0, "positions_Å": "O75 -0.26 2.71 12.28; O78 -3.05 3.57 12.62; O96 0.09 5.15 13.83; Hf99 -1.19 3.47 13.87; O102 -2.40 1.60 14.22; O105 -2.34 5.36 14.33; O106 0.33 2.60 14.77"}, {"state": "the surface with 1 acac on its Hf atom and 1 H on its O atoms", "formula": "Hf₃₆C₅H₈O₇₄", "other_starts_relaxed_by_dft_lie_higher_by_eV": [0.12, 0.31], "bonded_neighbours_Å": {"Hf99": "O75 2.11, O96 2.13, O109 2.13, O78 2.16, O106 2.18, O102 2.21, O105 2.21", "H123": "O106 0.96"}, "bonds_that_tie_it_to_the_surface_Å": {"Hf99": [2.11, 2.13, 2.16, 2.18, 2.21, 2.21]}, "ligands'_bonds_to_metal_atoms_Å": ["acac: O109–Hf99 2.13, O115–Hf89 2.09"], "rise_from_its_starting_place_Å": 0.11, "bader_charges_e": {"Hf99": 2.78, "O109": -1.27, "O115": -1.29, "sum over the ligands": -0.71}, "gap_eV": {"r²SCAN+rVV10": 3.59, "HSE06-D3(BJ)": 4.42}, "band_edges_from_the_vacuum_eV": {"r²SCAN+rVV10": {"highest_filled": -5.94, "lowest_empty": -2.35}, "HSE06-D3(BJ)": {"highest_filled": -6.39, "lowest_empty": -1.97}}, "dipole_e_Å": 0.67, "positions_Å": "O75 -0.22 2.68 12.37; O78 -3.01 3.57 12.68; Hf89 -4.24 2.02 13.46; O96 0.08 5.13 13.84; Hf99 -1.29 3.51 13.99; O102 -2.20 1.51 14.08; O105 -2.35 5.43 14.27; O106 0.52 2.62 14.80; O109 -1.57 3.59 16.10; C110 -2.20 4.24 16.99; C111 -1.36 5.10 17.88; C112 -3.59 4.19 17.19; C113 -4.48 3.48 16.39; C114 -5.96 3.56 16.63; O115 -4.08 2.77 15.41; H116 -1.94 5.57 18.68; H117 -0.89 5.88 17.27; H118 -0.55 4.51 18.31; H119 -4.00 4.79 17.99; H120 -6.33 4.37 15.99; H121 -6.20 3.82 17.66; H122 -6.43 2.61 16.37; H123 0.54 2.39 15.73"}, {"state": "Hacac", "formula": "C₅H₈O₂", "bonded_neighbours_Å": {"H1": "O8 1.03"}, "bader_charges_e": {"H1": 0.65, "O8": -1.2}}]}, "run_times": ["r²SCAN+rVV10 relaxation in our DFT code, with the learned potential PET-MAD choosing the steps, 4 runs (108 to 123 atoms): 40 to 153 s each on 16 vCPUs (AMD EPYC).", "r²SCAN+rVV10 single point in our DFT code, with a search for lower electronic states, 4 runs (108 to 123 atoms): 88 to 202 s each on 16 vCPUs (AMD EPYC).", "search for low forms with the learned potential PET-MAD and D3(BJ), 3 runs (111 to 123 atoms): 1,664 to 2,181 s each on 16 vCPUs (AMD EPYC, Intel Xeon).", "search for low forms with the learned potential PET-MAD and D3(BJ), 2 runs (108 to 111 atoms): 1,807 to 2,414 s each on 32 vCPUs (AMD EPYC).", "rev-vdW-DF2 single point in our DFT code, with a search for lower electronic states, 2 runs (108 to 123 atoms): 42 to 117 s each on 16 vCPUs (AMD EPYC).", "RPBE single point in our DFT code, with a search for lower electronic states, 2 runs (108 to 123 atoms): 43 to 105 s each on 16 vCPUs (AMD EPYC).", "HSE06-D3(BJ) single point in our DFT code, with a search for lower electronic states (108 atoms): 19 s on one H200.", "ωB97M-V single point in our DFT code, with a search for lower electronic states, 2 runs (108 to 123 atoms): 45 to 54 s each on one H200.", "HSE06-D3(BJ) single point in our DFT code, with a search for lower electronic states (123 atoms): 22 s on one H100.", "search for a molecule's low forms with the learned potential OrbMol-v2 (15 atoms): 105 s on 8 vCPUs (AMD EPYC).", "r²SCAN+rVV10 relaxation of a molecule in our DFT code, with the learned potential OrbMol-v2 choosing the steps (15 atoms): 28 s on 16 vCPUs (AMD EPYC).", "r²SCAN+rVV10 single point of a molecule in our DFT code, with a search for lower electronic states (15 atoms): 48 s on 8 vCPUs (AMD EPYC).", "rev-vdW-DF2 single point of a molecule in our DFT code, with a search for lower electronic states (15 atoms): 30 s on 8 vCPUs (AMD EPYC).", "RPBE single point of a molecule in our DFT code, with a search for lower electronic states (15 atoms): 18 s on 8 vCPUs (AMD EPYC).", "HSE06-D3(BJ) single point of a molecule in our DFT code, with a search for lower electronic states (15 atoms): 13 s on one H200.", "ωB97M-V single point of a molecule in our DFT code, with a search for lower electronic states (15 atoms): 21 s on one H200."]}